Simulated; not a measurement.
{"formula": "Y8Te4SeS3", "space_group": "R-3m", "property": "band gap", "method": {"name": "HSE06, without phonons or spin–orbit coupling, but for the values that name the coupling", "program": "dft", "known_error": "In our tests HSE06 closed several narrow gaps, of up to 0.3 eV, and an optical one of 0.75 eV. A zero can also be false where the real crystal has a lower symmetry."}, "notes": ["The calculation keeps the crystal's symmetry, so it could miss a gap that needs orbitals or charges to order, or atoms to pair."], "values": {"band_gap_eV": 0.0, "band_gap_with_spin_orbit_eV": 0.0}, "structure": {"cell": {"a": 8.201, "c": 20.742}, "sites": [["Y", "6c", 0, 0, 0.2342], ["Y", "18h", 0.1617, 0.8383, 0.0981], ["Te", "3a", 0, 0, 0], ["Te", "9e", 0.5, 0, 0], ["Se", "3b", 0, 0, 0.5], ["S", "9d", 0.5, 0, 0.5]], "relaxed_in": "r²SCAN+rVV10", "starting_structure": "a calculated one from the Alexandria database"}, "ground_state": {"method": "r²SCAN+rVV10", "program": "dft", "energy_above_hull_meV_per_atom": 40, "band_gap_eV": 0.0, "band_gap_with_spin_orbit_eV": 0.0, "magnetic_order": "none"}, "notes_on_the_results": {"notes": ["When HSE06 is made self-consistent with spin–orbit coupling, there is still no gap."]}, "run_times": {"this_property": ["HSE06 single point with band energies (16 atoms, 50 k-points, bands at 5 k-points): 99 s on 16 vCPUs (Intel Xeon).", "r²SCAN+SOC single point with band energies (16 atoms, 4×4×4 k-mesh, with a search for the band edges over many further k-points): 34 s on 16 vCPUs (Intel Xeon).", "HSE06+SOC single point (16 atoms, 50 k-points): 4.9 min on 32 vCPUs (Intel Xeon).", "r²SCAN single point (16 atoms, 3×3×3 k-mesh): 12 s on 4 vCPUs (Intel Xeon).", "r²SCAN single point (16 atoms, 6×6×6 k-mesh): 7 s on 16 vCPUs (AMD EPYC).", "r²SCAN single point with band energies (16 atoms, 5×5×5 k-mesh, bands at 65 k-points): 22 s on 16 vCPUs (Intel Xeon).", "Together these used 3.3 vCPU-hours."]}}